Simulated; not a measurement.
{"formula": "Cu2FeZr3S8", "space_group": "R-3m", "property": "electric field gradients and quadrupole couplings", "method": {"name": "r²SCAN", "program": "dft", "known_error": "In our tests on 74 crystals, none a known magnet or with a U, 83 quadrupole couplings lay typically 10% from the measured ones, but small ones can be far off, and in four salts with nearly degenerate d orbitals Fe's Mössbauer splittings were mostly 1.6 to 3 times too large."}, "notes": ["The gradients are for atoms at rest. Vzz is the tensor's principal value of largest size. A coupling is the size of eQVzz/h, for the isotope's tabulated quadrupole moment Q (Stone, IAEA, INDC(NDS)-0833, 2021). A site's number counts its element's sites in the structure's order.", "The gradients are those of the magnetic state, whose order, uneven filling of the orbitals or slight distortion can give a site a gradient or an asymmetry that the structure's symmetry forbids. Where it makes a site's atoms differ, the largest is given. An NQR line leaves out the hyperfine field of that order, which would split it.", "The remaining notes are on the crystal's structure and ground state.", "r²SCAN's large moments can open a gap in a chalcogenide or pnictide of Fe, Co or Ni that is really a metal, as FeSe is, though a real gap may also be over twice as wide.", "r²SCAN can choose the wrong magnetic order, or give one to a crystal that really has none."], "structure": {"cell": {"a": 7.365, "c": 17.657}, "sites": [["Cu", "6c", 0, 0, 0.3803], ["Fe", "3a", 0, 0, 0], ["Zr", "9d", 0.5, 0, 0.5], ["S", "6c", 0, 0, 0.2496], ["S", "18h", 0.1612, 0.8388, 0.0829]], "relaxed_in": "r²SCAN", "starting_structure": "a calculated one from the Materials Project"}, "values": {"sites": {"Cu": {"Vzz_1e21_V_per_m2": 2.35, "asymmetry": 0.0, "Vzz_axis": "along c (towards a neighbouring S)", "isotope": "63Cu", "quadrupole_coupling_size_MHz": 12.5, "highest_NQR_line_MHz": 6.25}, "Fe": {"Vzz_1e21_V_per_m2": -13.0, "asymmetry": 0.0}, "Zr": {"Vzz_1e21_V_per_m2": 2.32, "asymmetry": 0.05, "isotope": "91Zr", "quadrupole_coupling_size_MHz": 9.87, "highest_NQR_line_MHz": 2.96}, "S1": {"Vzz_1e21_V_per_m2": 2.63, "asymmetry": 0.0, "isotope": "33S", "quadrupole_coupling_size_MHz": 4.41, "highest_NQR_line_MHz": 2.21}, "S2": {"Vzz_1e21_V_per_m2": 2.46, "asymmetry": 0.74, "isotope": "33S", "quadrupole_coupling_size_MHz": 4.13, "highest_NQR_line_MHz": 2.25}}}, "ground_state": {"method": "r²SCAN", "program": "dft", "energy_above_hull_meV_per_atom": 14, "magnetic_order": "antiferromagnetic"}, "notes_on_the_results": {"notes": ["By Löwdin's projections, Cu's d orbitals hold 9.74 electrons, and dxy + dx²−y² − (dxz + dyz)/2 − dz² is +0.01, with z along the axis of Vzz. These counts move charge from anions to cations, so they compare only between sites with like neighbours, and to about 0.03 electron. A positive imbalance makes Vzz more positive, but uneven p orbitals, which aren't counted, often outweigh it."]}, "run_times": {"this_property": ["r²SCAN single point with electric field gradients, 2 runs (28 atoms, spin-polarised): 38 s (108 k-points) and 62 s (196 k-points) on 16 vCPUs (AMD EPYC).", "r²SCAN single point (28 atoms, 200 k-points, spin-polarised): 55 s on 16 vCPUs (AMD EPYC).", "Together these used 41 vCPU-minutes."]}}